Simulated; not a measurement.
{"formula": "CaSb2F8", "space_group": "C2/m", "property": "effective masses", "method": {"name": "r²SCAN+rVV10 without spin–orbit coupling or phonons, as the bare bands' conductivity masses, averaged over each edge's carriers at 300 K", "program": "The DFT code and BoltzTraP2 26.3.1", "known_error": "We have no test on bands as narrow as its holes', whose masses depend strongly on the functional, and whose real carriers often hop as small polarons, while in our tests the electrons' masses of 12 semiconductors were 8% off HSE06's."}, "notes": ["The layers lie in the ab plane.", "A carrier's mass is the harmonic mean over directions.", "The distance to the next band is the least at one k-point, among the states within 0.1 eV of the edge.", "Spin–orbit coupling on its heavy atoms can change the masses markedly.", "Coordinates of k are in the reciprocal axes of the conventional cell.", "The remaining notes are on the crystal's structure and ground state.", "The gap of a halide in r²SCAN+rVV10 is typically 25 to 35% too narrow, by our tests."], "caution": "Some of these results are doubtful; see the notes after them.", "values": {"electron_mass_mₑ": 0.82, "electron_masses_by_direction_mₑ": {"at 6° from the normal to the ab plane": 0.47, "along b": 1.3, "at 6° from a": 1.3}, "electron_mass_within_layers_mₑ": 1.3, "electron_density_of_states_mass_mₑ": 0.9, "effective_density_of_conduction_states_at_300_K_per_cm3": 2.1e+19, "conduction_bottom_at": "zone-boundary point k = (0, 0, 0.5)", "distance_to_the_next_conduction_band_eV": 0.41, "hole_mass_mₑ": 3.9, "hole_masses_by_direction_mₑ": {"at 4° from the normal to the bc plane": 2.8, "along b": 3.4, "at 4° from c": 9.0}, "hole_mass_within_layers_mₑ": 3.2, "hole_density_of_states_mass_mₑ": 5.8, "effective_density_of_valence_states_at_300_K_per_cm3": 3.5e+20, "valence_top_at": "Γ", "distance_to_the_next_valence_band_eV": 0.44}, "structure": {"cell": {"a": 9.615, "b": 7.192, "c": 5.158, "beta": 106.9}, "sites": [["Ca", "2a", 0, 0, 0], ["Sb", "4i", 0.3389, 0, 0.6805], ["F", "4i", 0.1377, 0, 0.7041], ["F", "4i", 0.3891, 0, 0.0806], ["F", "8j", 0.1554, 0.2121, 0.2395]], "relaxed_in": "r²SCAN+rVV10", "starting_structure": "a calculated one from the Alexandria database"}, "ground_state": {"method": "r²SCAN+rVV10", "program": "dft", "energy_above_hull_meV_per_atom": 23, "magnetic_order": "none"}, "notes_on_the_results": {"notes": ["HSE06 puts the valence top near k = (0.11, 0, −0.17), so the holes' masses may differ from these."]}, "run_times": {"this_property": ["r²SCAN+rVV10 single point with band energies, 5 runs (11 atoms, 60 k-points): from 6 s (bands at 97 k-points) to 17 s (bands at 320 k-points) on 16 vCPUs (AMD EPYC), summing to 55 s.", "r²SCAN+rVV10 single point with band energies (11 atoms, 60 k-points, bands at 1 k-point): 7 s on 4 vCPUs (AMD EPYC).", "BoltzTraP2, band interpolation and Boltzmann transport (11 atoms, 4 bands, 589 irreducible k-points): 5 s on 4 vCPUs (AMD EPYC).", "Together these used 15 vCPU-minutes."]}}